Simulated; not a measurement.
{"formula": "Cu2GaAlS4", "space_group": "I-42m", "property": "piezoelectric response", "method": {"name": "r²SCAN, from the Berry phases and stresses of strained cells, the Born charges and the vibrations at Γ, at 0 K", "program": "dft", "known_error": "In our tests of r²SCAN on three crystals like wurtzite, d₃₃ was 2 to 20% from the measured one, and a soft crystal's coefficients, or those whose electrons' and atoms' parts largely cancel, can be much further off."}, "notes": ["The coefficients are the independent ones of one domain, in Voigt's notation, with x along a and y in the plane of a and b. e is for a held strain, and d for a free crystal. Both change sign in the inverted crystal.", "The remaining notes are on the crystal's structure and ground state.", "r²SCAN puts Cu's and Ag's filled d levels too high, so such a compound's gap is typically 0.6 to 1.1 eV too narrow, and can close."], "caution": "Some of these results are doubtful; see the notes after them.", "structure": {"cell": {"a": 5.249, "c": 10.704}, "sites": [["Cu", "4d", 0, 0.5, 0.25], ["Ga", "2a", 0, 0, 0], ["Al", "2b", 0, 0, 0.5], ["S", "8i", 0.2478, 0.2478, 0.3749]], "relaxed_in": "r²SCAN", "starting_structure": "a calculated one from the Alexandria database"}, "values": {"largest_longitudinal_e_C_per_m2": 0.09, "largest_longitudinal_d_pC_per_N": 0.8, "largest_shear_d_pC_per_N": 1.7, "size_of_hydrostatic_d_pC_per_N": 0.0, "largest_longitudinal_g_mV_m_per_N": 10.8, "largest_thickness_coupling_k2_percent": 0.1, "largest_shear_thickness_coupling_k2_percent": 0.2, "largest_clamped_film_e31f_C_per_m2": 0.09, "largest_harvesting_figure_GPa": 0.1, "e_C_per_m2": {"e14": -0.09, "e36": -0.05}, "d_pC_per_N": {"d14": -1.7, "d36": -1.0}, "elastic_constants_GPa": {"C11": 121, "C12": 76.9, "C13": 71.1, "C33": 118, "C44": 51.4, "C66": 55.8}}, "ground_state": {"method": "r²SCAN", "program": "dft", "energy_above_hull_meV_per_atom": 13, "magnetic_order": "none"}, "notes_on_the_results": {"notes": ["The longitudinal e is largest in size along (x, y, z) = (0.58, 0.58, 0.58), at −0.09 C/m². Of that, +0.69 comes from the electrons with the atoms held, and −0.78 from the atoms' shifts.", "A plate's most nearly longitudinal thickness vibration has a coupling k² of up to 0.1%, with the plate's normal along (x, y, z) = (0.57, 0.57, 0.59). Along it, the static permittivity with the cell held is 8.8, and the stiffness against stretching is 159 GPa. A shear thickness vibration's k² is up to 0.2%, with the normal along the lattice's [110]. Its motion is along (x, y, z) = (0.00, 0.00, 1.00), with an e of 0.09 C/m² in size and a stiffness at zero field of 51.4 GPa. The static permittivity along that normal is 9.1.", "In a film that its substrate holds in the plane, the transverse coefficient e₃₁,f, which is the charge on its faces for a stretch in the plane, is up to 0.09 C/m² in size, with the film's normal along a. With that normal, e₃₁,f is −0.09 C/m² for a stretch along (x, y, z) = (0.00, 0.71, 0.71), against +0.09 for one across that. Of the −0.09, +0.62 comes from the electrons with the atoms held, and −0.71 from the atoms' shifts. The harvesting figure e₃₁,f²/ε is up to 0.10 GPa, with the normal along a, where the film's relative permittivity is 9.1.", "In size, the largest longitudinal d is 0.8 pC/N, along (x, y, z) = (0.58, 0.58, 0.58). The largest voltage coefficient g of a plate with electrodes on its faces, which is d over the free crystal's permittivity, both along its normal, is 10.8 mV m/N, along (x, y, z) = (0.57, 0.57, 0.59). The largest shear coefficient of any cut is 1.7 pC/N in size, with the field along a, and the shear in the plane normal to the field. The crystal isn't polar, so an equal pressure on all sides gives no polarisation.", "No total e here reaches 0.1 C/m², and two programs' values can differ by 0.02 C/m², so e and the figures that follow from it are rough.", "The remaining notes are on the crystal's structure and ground state.", "Another structure of this formula, one from the Materials Project in space group I-4, lies 11 meV per atom below the crystal."]}, "run_times": {"this_property": ["r²SCAN DFPT Γ-point phonons, permittivity and Born charges with their ground state (8 atoms, 147 k-points, further k-points of its own for the field's response): 28 s on 16 vCPUs (AMD EPYC).", "r²SCAN single point with Berry-phase polarisation, 5 runs (8 atoms, 7×7×7 k-mesh): 12 to 24 s each on 4 vCPUs (AMD EPYC), summing to 92 s.", "Together these used 14 vCPU-minutes."]}}